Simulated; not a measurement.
{"formula": "SrRuZnP", "space_group": "P4/nmm", "property": "Mössbauer parameters", "of": {"nucleus": "99Ru"}, "method": {"name": "r²SCAN", "program": "dft", "known_error": "In our tests its isomer shifts missed 11 measured ones by 0.06 mm/s on average, of a range of 1.9."}, "notes": ["The parameters are for atoms at rest. Velocities are for the γ ray of 89.4 keV. The coupling is eQVzz, for the excited level's tabulated quadrupole moment Q of +231 mb (Stone, IAEA, INDC(NDS)-0833, 2021).", "The isomer shift is against Ru metal, from the density at the nucleus by a straight line that is fitted to the measured shifts of 11 sites. Four of those are complex ions, which we calculated in salts of our own choice. We haven't compared this nucleus's calculated couplings with measured ones."], "structure": {"origin_choice": 2, "cell": {"a": 3.967, "c": 11.235}, "sites": [["Sr", "2c", 0.25, 0.25, 0.2463], ["Ru", "2a", 0.75, 0.25, 0], ["Zn", "2b", 0.75, 0.25, 0.5], ["P", "2c", 0.25, 0.25, 0.8935]], "relaxed_in": "r²SCAN", "starting_structure": "a calculated one from the Alexandria database"}, "values": {"sites": {"Ru": {"isomer_shift_mm_per_s": -0.37, "quadrupole_coupling_mm_per_s": 0.5, "Vzz_1e21_V_per_m2": 6.48, "asymmetry": 0, "Vzz_axis": "along c"}}}, "ground_state": {"method": "r²SCAN", "program": "dft", "energy_above_hull_meV_per_atom": 105, "magnetic_order": "none"}, "notes_on_the_results": {"notes": ["By Löwdin's projections, Ru's d orbitals hold 7.52 electrons, and dxy + dx²−y² − (dxz + dyz)/2 − dz² is −0.22, with z along the axis of Vzz. These counts move charge from anions to cations, so they compare only between sites with like neighbours, and to about 0.03 electron. A positive imbalance makes Vzz more positive, but uneven p orbitals, which aren't counted, often outweigh it."]}, "run_times": {"this_property": ["r²SCAN single point with electric field gradients (8 atoms, 2,250 k-points): 13 s on 16 vCPUs (AMD EPYC).", "r²SCAN single point with electric field gradients (8 atoms, 1,024 k-points): 23 s on 4 vCPUs (AMD EPYC).", "r²SCAN single point (8 atoms, 486 k-points): 20 s on 4 vCPUs (AMD EPYC).", "Together these used 6.3 vCPU-minutes."]}}